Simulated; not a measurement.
{"formula": "LiCeF5", "space_group": "I4_1/a", "property": "refractive index and optical absorption", "method": {"name": "r²SCAN by independent particles, moved to HSE06's gap, without excitons, local fields, phonons or spin–orbit coupling", "program": "dft", "known_error": "In our tests on 54 crystals with direct gaps over 1.2 eV, it missed the refractive index measured below the gap by 3% on average, while Abbe numbers were about a quarter too high, and absorption near the edge was often only half the measured."}, "notes": ["r²SCAN misplaces the f levels of Ce, so the transitions from or to them are unreliable.", "The onsets share the error of HSE06's gap. In our three tests on gaps that end in an empty f level, HSE06 without spin–orbit coupling lay 0 to 1.1 eV above the measured optical gap.", "The remaining notes are on the crystal's structure and ground state.", "The gap of a halide in r²SCAN is typically 25 to 35% too narrow, by our tests."], "caution": "Some of these results are doubtful; see the notes after them.", "values": {"refractive_index_at_long_wavelengths": 1.68, "electronic_permittivity": 2.82, "refractive_index_at_589_nm": 1.72, "refractive_index_at_589_nm_by_polarisation": {"across c": 1.73, "along c": 1.71}, "birefringence_at_long_wavelengths": 0.015, "birefringence_at_589_nm": 0.017, "abbe_number": 21, "onset_of_direct_absorption_at_1_per_μm_eV": 4.52, "onset_above_band_gap_eV": 0.01, "onset_of_direct_absorption_at_10_per_μm_eV": 4.58, "direct_absorption_at_589_nm_per_μm": 0, "efficiency_of_an_ideal_solar_cell_0.5_μm_thick_by_direct_absorption_percent": 0.0}, "structure": {"origin_choice": 2, "cell": {"a": 14.736, "c": 6.524}, "sites": [["Li", "16f", 0.0719, 0.1662, 0.2683], ["Ce", "16f", 0.0626, 0.0559, 0.7445], ["F", "16f", 0.0357, 0.0516, 0.3685], ["F", "16f", 0.0488, 0.1659, 0.9807], ["F", "16f", 0.0675, 0.3592, 0.6791], ["F", "16f", 0.0764, 0.4596, 0.0037], ["F", "16f", 0.1577, 0.4563, 0.3949]], "relaxed_in": "r²SCAN", "starting_structure": "a calculated one from the Materials Project"}, "ground_state": {"method": "r²SCAN", "program": "dft", "energy_above_hull_meV_per_atom": 0, "magnetic_order": "none"}, "notes_on_the_results": {"notes": ["Every transition is moved up by 1.74 eV, which makes the least direct gap 4.51 eV, as in HSE06. That is also its band gap.", "The transition across r²SCAN's least direct gap, at Γ, is weak: its Kane energy 2|p|²/m is 0.08 eV, as a mean over polarisations (0.10 across c and 0.06 along c). Several states lie at each end, and the Kane energy is summed over those at one end. No transition at that point up to 3.0 eV higher has a mean Kane energy of 1 eV. But absorption is strong just above that gap, so the transition across the least direct gap doesn't describe the edge.", "The polarisations' onsets lie close together: their spread, from where one reaches 1 per μm to where all do, is 0.01 eV.", "Up to 12 eV, the mean ε₂, smoothed by 0.1 eV, has a peak of 4.4 at 5.0 eV.", "Spin–orbit coupling, which is left out, narrows the least direct gap by 0.18 eV, and may move the onsets by as much."]}, "run_times": {"this_property": ["HSE06 single point with band energies (56 atoms, 24 k-points, bands at 3 k-points): 6.4 min on 32 vCPUs (AMD EPYC).", "r²SCAN single point with independent-particle optics (56 atoms, 24 k-points, 452 bands, k·p interpolation between the k-points): 72 s on 16 vCPUs (AMD EPYC).", "r²SCAN single point with independent-particle optics (56 atoms, 24 k-points, 1 k-point for the optics, 180 empty bands): 47 s on 16 vCPUs (AMD EPYC).", "Together these used 3.9 vCPU-hours."]}}